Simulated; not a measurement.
{"formula": "Ba2BiInO6", "space_group": "Fm-3m", "property": "vacancy", "of": {"defect": "O vacancy", "charge": 0}, "method": {"name": "r²SCAN supercell, relaxed in a fixed cell", "program": "dft", "known_error": "In 25 pure metals the vacancy's energy was 0.3 eV from the measured one on average and up to 1.1 eV off, and O's in twelve oxides 0.8 eV and up to 1.9; no alloy or metallic compound was checked, and of magnetic compounds only two oxides, whose O vacancies were 0.3 and 0.9 eV too high."}, "notes": ["Only the neutral defect was calculated, though in a crystal with a gap a charged one may cost less.", "The values leave out spin–orbit coupling.", "The remaining notes are on the crystal's structure and ground state.", "The ground state's two gaps alone don't show whether spin–orbit coupling has inverted the bands.", "The gap of an oxide of Zn, Cd, In or tetravalent Sn in r²SCAN is often half the real one."], "structure": {"cell": {"a": 8.463}, "sites": [["Ba", "8c", 0.25, 0.25, 0.25], ["Bi", "4a", 0, 0, 0], ["In", "4b", 0.5, 0.5, 0.5], ["O", "24e", 0.247, 0, 0]], "relaxed_in": "r²SCAN", "starting_structure": "a calculated one from the Materials Cloud three-dimensional crystals database, as copied in the data set Massive Atomic Diversity"}, "values": {"formation_energy_with_its_atom_put_in_its_element_eV": null, "element_as": null, "change_of_net_moment_muB": null}, "ground_state": {"method": "r²SCAN", "program": "dft", "energy_above_hull_meV_per_atom": 0, "magnetic_order": "none"}, "notes_on_the_results": {"notes": ["Its energy isn't settled. The crystal itself has a lower form, into which the defect lets it relax. With the atom put back, the supercell of 60 atoms relaxes to 5 meV per atom under the crystal, or 0.29 eV in all. There O has moved furthest, by 0.27 Å, and to within 0.1 Å the space group is C2/m. In a metal, so small a gain may come from the sampling of k-points. The electrons or holes that it frees crowd the bands of so small a supercell, which can make its energy far too high. In a supercell of 60 atoms that repeats every 10.4 Å, the calculation gave 0.89 eV for the vacancy, against O₂ molecules. That is after 1.17 eV was taken off, by an estimate, for electrons or holes that crowd the bands. The vacancy is set against the supercell relaxed without it, which lies 0.29 eV under the undistorted crystal. A lone vacancy's energy in this crystal may be very different, so nothing here counts as a value. A learned potential (PET-OMat) finds the crystal itself ready to distort, as DFT does, so DFT started from the undistorted crystal. Other minima weren't looked for, and one may be lower."]}, "run_times": {"this_property": ["The learned potential PET-OMat, relaxations of a supercell with a vacancy (59 atoms, 1 defect position): 50 s on 16 vCPUs (Intel Xeon).", "r²SCAN relaxation in a fixed cell, 2 runs (3×3×3 k-mesh): 35 s (60 atoms, 5 steps) and 42 s (59 atoms, 7 steps) on 16 vCPUs (AMD EPYC).", "r²SCAN single point, 2 runs (10 atoms): 7 s (162 k-points) and 2.2 min (1,080 k-points) on 4 vCPUs (AMD EPYC).", "r²SCAN single point, 2 runs (180 k-points): 2.0 min (60 atoms) and 2.4 min (59 atoms) on 16 vCPUs (AMD EPYC).", "Together these used 1.9 vCPU-hours.", "Its runs, timed or not, include those on the perfect crystal, but not any shared ones behind its element's energy."]}}